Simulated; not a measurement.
{"formula": "ScAgGa", "space_group": "P-6m2", "property": "magnetic moments under pressure", "method": {"name": "r²SCAN, from cells of slightly less and more volume with the shape and atoms relaxed, at 0 K", "program": "dft", "known_error": "In our tests of r²SCAN on three strongly magnetic metals, the net moment's fall with pressure was within 12% of the measured one in two of them, but three times too small in YFe₂, and in 29 crystals whose d ln m/d ln V was 1 or more, another meta-GGA found no magnetic order in half, and typically differed by a factor of two in the rest."}, "caution": "The crystal's structure or ground state is in some doubt; see the notes after the results.", "values": {"log_moment_slope_with_log_volume": -0.85, "hydrostatic_bulk_modulus_GPa": 90.0}, "structure": {"cell": {"a": 4.481, "c": 3.169}, "sites": [["Sc", "1a", 0, 0, 0], ["Ag", "1d", "1/3", "2/3", 0.5], ["Ga", "1f", "2/3", "1/3", 0.5]], "relaxed_in": "r²SCAN", "starting_structure": "a calculated one from the Alexandria database"}, "ground_state": {"method": "r²SCAN", "program": "dft", "energy_above_hull_meV_per_atom": 7, "magnetic_order": "ferromagnetic"}, "notes_on_the_results": {"notes": ["With 2% less and more volume (steps of 0.02 in ln V), and the shape and atoms relaxed, in the same magnetic order, the pressure changes by +1.88 and −1.72 GPa, which is a bulk modulus of 90.0 GPa. Each 1% of volume changes a by 0.23% and c by 0.53%.", "The integral of the spin density's size, which is 0.10 μB per atom, changes by +1.64% when squeezed and by −1.78% when stretched, so d ln m/d ln V is −0.85. The net moment changes by +0.006 and −0.006 μB per formula unit.", "The remaining notes are on the crystal's structure and ground state.", "The crystal lies 7 meV per atom above another structure of this formula, one built by analogy with a form of CeAgGa, in space group Imm2.", "DFT often gives a metal weak moments that the real one lacks, so this one's may not be real."]}, "run_times": {"this_property": ["r²SCAN relaxation in a fixed cell, 7 runs (3 atoms, 4,725 k-points, spin-polarised, 1 step): 8 to 22 s each on 16 vCPUs, summing to 2.0 min."]}}